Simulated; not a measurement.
{"formula": "Pd4AgSn", "space_group": "C2/m", "property": "Bader charges", "method": {"name": "r²SCAN, with Bader's analysis of the density", "program": "our DFT code", "known_error": "In our tests on over 100 crystals, our DFT code's and VASP's mean charges of an element differed by 0.01 e in the median, and by about 0.3 e at most, in perchlorates, where our DFT code's match a calculation with all the electrons."}, "notes": ["A Bader charge is not an oxidation state: in a salt it's usually smaller, and in an alloy it also counts how the atoms share the space.", "Our own script averages the atoms' charges, and gives any maximum of the density on a bond between two like atoms of a non-metal or metalloid to those atoms.", "Electrons between the atoms, as in an electride, count as an atom's unless the density has a maximum there.", "The values leave out spin–orbit coupling."], "values": {"mean_charges_e": {"Pd": -0.23, "Ag": 0.07, "Sn": 0.83}, "mean_basin_volumes_Å3": {"Pd": 16.3, "Ag": 15.4, "Sn": 15.7}}, "structure": {"cell": {"a": 8.971, "b": 3.889, "c": 5.812, "beta": 108.41}, "sites": [["Pd", "4i", 0.3333, 0, 0.1693], ["Pd", "4i", 0.3366, 0, 0.6656], ["Ag", "2a", 0, 0, 0], ["Sn", "2c", 0, 0, 0.5]], "relaxed_in": "r²SCAN", "starting_structure": "a calculated one from the Alexandria database"}, "ground_state": {"method": "r²SCAN", "program": "our DFT code", "energy_above_hull_meV_per_atom": 54, "magnetic_order": "none"}, "run_times": {"this_property": ["Our DFT code, r²SCAN single point with Bader charges (6 atoms, 972 k-points): 39 s on 4 vCPUs (AMD EPYC)."]}}